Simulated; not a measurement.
{"material": "amorphous SiO₂/largely crystalline HfO₂ with an oxide layer of 75% La and 25% Sn", "family": "dipole layers between amorphous silica and largely crystalline hafnia", "design": {"dopant": "Sn", "codopant": "La", "share": 75}, "added_cations_1e14_per_cm2": {"La": 5.44, "Sn": 1.81}, "method": "Learned potentials made this structure. NEP89 quenched the two films, and PET-MAD relaxed them, and then, with every mass set to 25 u, melted the middle of the stack at 5000 K, held it at 3200 K for 4.5 ps, cooled it to 1400 K in 9 ps and then to 100 K, and relaxed it. r²SCAN at 500 eV (PAW, Γ point, dipole correction) then relaxed it for up to 12 steps, towards 0.12 eV/Å. Atoms tagged 0 stayed where the potentials put them, and those tagged 2 moved as one body. The undoped stacks' and crystalline oxides' values were calculated beforehand in the DFT code, with the same PAW files. A threshold shift is the vacuum step of a blank, which is the same stack with a layer of HfO₂, less this stack's.", "check_against_measurements": "This method missed its check: for six elements, differences between mean shifts were 0.32 V off, where 0.25 was allowed and predicting no change gives 0.44. That supports a large change's direction, and not its size. The other quantities are unchecked. No measured shift was compared for Sn.", "limits": "There is no silicon channel, gate metal or fixed charge, and the layer was put at the interface by hand. The potentials have no explicit long-range electrostatics. PET-MAD's energies favour large dipoles more than r²SCAN's do, so it probably exaggerates differences between layers. The slab's free faces can set its gap. The melt's height is fixed by an assumed volume for each oxide, which the added thickness mostly repeats.", "note": "This is one small glass. Its step scatters from glass to glass by 0.6 to 1.2 V, depending on the layer, so only the mean of many is a prediction. A state's shares are as the DFT code divides it among the atoms, and another division would give other shares.", "zero_of_the_shifts": "The blank only adds HfO₂ to HfO₂, which should shift nothing, yet its vacuum step lies 0.26 ± 0.05 V from that of the stack with no layer, for an unknown cause. So the zero of these shifts is unsure by about that much, and those from the blank were mostly more negative than the measured ones.", "threshold_shift_of_all_cells_V": {"mean": -0.511, "standard_error": 0.065, "cells": 123, "mean_from_the_stack_with_no_layer": -0.237}, "r2SCAN": {"vacuum_step_hafnia_less_silica_eV": -1.165, "slab_gap_eV": 3.934, "highest_filled_state_shares": {"Si": 0.01, "O": 0.94, "Hf": 0.02, "Sn": 0.0, "La": 0.03}, "lowest_empty_state_shares": {"Si": 0.0, "O": 0.4, "Hf": 0.6, "Sn": 0.0, "La": 0.0}, "threshold_shift_V": -0.102, "largest_force_left_eV_per_angstrom": 0.037, "dopants": {"La": {"effective_coordination_number": 5.72, "oxygen_bond_angstrom": 2.462, "share_of_its_oxygens_on_Si": 0.35, "share_of_its_oxygens_on_Hf": 0.54}, "Sn": {"effective_coordination_number": 4.94, "oxygen_bond_angstrom": 2.028, "share_of_its_oxygens_on_Si": 0.5, "share_of_its_oxygens_on_Hf": 0.1}}, "Si_O_Si_bridges": 43, "oxygens_on_one_Si": 10, "O_O_bonds": 0}, "structure_from_the_learned_potentials": {"cell_angstrom": [10.5, 10.5, 29.0], "elements": "Si O Si O O O O O O Si O O Si O O O Si O O O Si O O O Si O O O O O Si O Si Si Si Si Si Si O O O O O Si Si O O O Si O O Si O Si Si O O Si O Si O O O O Si O O O O O Si O O O O Hf O O O O Hf O O Hf O Hf Hf O O O O O Hf O Hf O Hf O Hf Hf Hf O Hf O Hf O Hf O Hf O O Hf O O Hf O Hf O O O O O O Hf Hf Hf Hf O O O O Hf O O O O O O O O O Hf O O Sn O Sn O O O O O La O O O O O O La La O La La La", "tags": "110101100111101110000000111110101111000111001001001010011001101110010001122221121222121211112112111212122211222112112211121112211222222211112212111111111111111111111", "positions_angstrom": [[8.923, 8.669, 14.534], [10.078, 0.506, 10.865], [9.562, 9.841, 6.307], [0.361, 8.248, 11.224], [8.583, 8.67, 5.699], [9.739, 3.266, 10.59], [9.638, 9.959, 15.266], [3.155, 3.699, 7.862], [9.185, 4.072, 5.602], [4.018, 5.165, 11.287], [1.717, 10.122, 9.911], [1.984, 7.611, 9.404], [8.21, 7.599, 9.264], [2.905, 9.26, 7.595], [4.103, 9.21, 10.073], [5.918, 3.014, 10.084], [2.718, 9.059, 9.207], [1.441, 1.63, 7.298], [7.373, 2.01, 5.782], [2.531, 6.176, 7.312], [7.741, 3.559, 6.233], [5.068, 5.57, 7.592], [2.299, 7.861, 5.372], [6.284, 1.317, 8.053], [0.711, 9.902, 11.176], [1.512, 3.167, 9.639], [9.792, 7.3, 8.986], [6.132, 2.637, 12.864], [6.2, 9.66, 11.72], [8.574, 0.166, 7.324], [7.533, 8.798, 11.9], [7.752, 3.458, 7.889], [4.619, 9.904, 11.483], [6.985, 2.45, 8.981], [5.237, 2.52, 11.521], [9.144, 1.816, 10.975], [7.122, 0.737, 6.797], [2.515, 6.272, 5.694], [0.587, 4.054, 7.318], [4.532, 1.048, 11.429], [8.75, 1.873, 12.548], [3.59, 5.469, 9.759], [2.121, 0.061, 5.394], [1.067, 1.28, 5.729], [7.111, 5.921, 11.437], [4.037, 5.784, 5.218], [10.129, 0.573, 5.395], [0.624, 5.595, 10.526], [3.575, 5.255, 8.146], [0.416, 9.106, 6.819], [5.537, 5.607, 11.542], [7.108, 8.424, 6.398], [8.032, 4.788, 12.042], [5.492, 5.781, 6.032], [1.964, 9.177, 6.269], [8.181, 8.744, 10.413], [3.866, 9.346, 12.802], [1.657, 3.068, 8.034], [7.347, 8.009, 7.958], [0.678, 3.966, 10.798], [7.526, 6.276, 9.913], [6.373, 9.893, 6.239], [3.968, 3.566, 11.672], [1.241, 10.155, 12.658], [0.557, 7.133, 10.006], [0.985, 2.749, 5.02], [1.237, 5.369, 5.146], [7.988, 1.594, 9.901], [6.233, 7.219, 5.766], [6.572, 4.59, 5.706], [0.334, 4.105, 5.717], [7.171, 7.272, 12.374], [4.198, 1.986, 20.352], [2.338, 8.228, 22.16], [0.575, 3.295, 23.975], [4.087, 7.114, 22.446], [5.832, 5.708, 21.961], [0.534, 1.865, 20.369], [9.566, 3.314, 14.662], [7.591, 0.488, 23.912], [6.042, 9.614, 20.035], [4.083, 3.299, 23.973], [0.581, 0.486, 23.918], [4.081, 1.864, 22.448], [7.737, 2.126, 20.33], [0.587, 7.112, 22.453], [8.941, 4.315, 19.659], [7.579, 3.298, 23.971], [10.374, 7.787, 17.046], [0.458, 4.642, 19.845], [0.949, 7.337, 20.305], [2.449, 2.244, 14.309], [9.329, 4.447, 23.548], [9.548, 2.816, 18.516], [5.81, 6.275, 19.489], [2.325, 0.451, 21.963], [9.37, 0.84, 19.721], [5.646, 8.208, 18.613], [5.863, 2.624, 19.576], [2.329, 4.446, 23.548], [2.184, 5.736, 19.812], [5.831, 2.979, 22.153], [1.142, 2.955, 18.675], [4.079, 5.738, 23.914], [0.577, 1.861, 22.446], [4.093, 8.547, 23.975], [3.527, 4.492, 17.142], [2.907, 3.996, 19.194], [5.832, 4.448, 23.542], [7.586, 8.547, 23.972], [5.837, 8.231, 22.151], [3.867, 8.022, 17.426], [4.003, 6.806, 20.319], [9.33, 5.707, 21.967], [1.999, 9.203, 20.218], [1.812, 9.906, 15.273], [9.34, 9.7, 23.544], [9.34, 8.229, 22.159], [9.691, 10.489, 17.96], [0.221, 9.793, 20.154], [1.184, 3.613, 12.284], [0.592, 8.544, 23.98], [8.918, 5.662, 18.302], [3.865, 0.842, 18.376], [0.535, 9.588, 16.843], [7.582, 1.863, 22.442], [5.84, 9.696, 23.543], [7.972, 9.782, 19.988], [2.672, 6.327, 17.925], [5.834, 0.455, 21.961], [7.578, 5.74, 23.92], [7.587, 7.114, 22.447], [4.084, 0.488, 23.916], [2.328, 2.975, 22.163], [9.335, 0.454, 21.956], [2.323, 5.703, 21.965], [1.323, 5.616, 14.55], [6.737, 4.463, 19.547], [1.979, 1.252, 17.975], [2.141, 8.944, 18.189], [0.581, 5.736, 23.925], [2.338, 9.697, 23.548], [3.912, 9.885, 19.881], [9.329, 2.982, 22.154], [7.902, 3.488, 13.534], [10.077, 7.543, 14.27], [2.481, 4.199, 13.784], [8.483, 9.362, 13.066], [7.387, 7.139, 20.334], [7.356, 4.847, 14.888], [4.256, 10.108, 16.886], [1.547, 3.959, 16.943], [9.92, 5.535, 15.853], [3.103, 5.806, 12.466], [7.665, 7.952, 15.262], [4.7, 2.757, 17.786], [5.988, 0.708, 18.869], [3.871, 7.75, 15.512], [3.955, 4.602, 15.17], [5.892, 6.477, 14.956], [3.728, 0.338, 14.668], [5.136, 5.938, 17.534], [1.847, 7.793, 13.707], [9.307, 7.949, 19.144], [0.195, 1.342, 14.039]]}, "structure_after_r2SCAN": {"cell_angstrom": [10.5, 10.5, 29.0], "elements": "Si O Si O O O O O O Si O O Si O O O Si O O O Si O O O Si O O O O O Si O Si Si Si Si Si Si O O O O O Si Si O O O Si O O Si O Si Si O O Si O Si O O O O Si O O O O O Si O O O O Hf O O O O Hf O O Hf O Hf Hf O O O O O Hf O Hf O Hf O Hf Hf Hf O Hf O Hf O Hf O Hf O O Hf O O Hf O Hf O O O O O O Hf Hf Hf Hf O O O O Hf O O O O O O O O O Hf O O Sn O Sn O O O O O La O O O O O O La La O La La La", "tags": "110101100111101110000000111110101111000111001001001010011001101110010001122221121222121211112112111212122211222112112211121112211222222211112212111111111111111111111", "positions_angstrom": [[8.753, 8.928, 14.401], [9.977, 0.596, 10.711], [9.562, 9.841, 6.307], [0.3, 8.35, 11.164], [8.583, 8.67, 5.699], [9.651, 3.334, 10.416], [9.46, 10.242, 15.073], [3.155, 3.699, 7.862], [9.185, 4.072, 5.602], [3.972, 5.265, 11.255], [1.649, 10.182, 9.824], [1.956, 7.651, 9.4], [8.2, 7.628, 9.249], [2.905, 9.26, 7.595], [4.066, 9.287, 9.986], [5.778, 3.121, 9.974], [2.668, 9.1, 9.184], [1.441, 1.63, 7.298], [7.373, 2.01, 5.782], [2.531, 6.176, 7.312], [7.741, 3.559, 6.233], [5.068, 5.57, 7.592], [2.299, 7.861, 5.372], [6.284, 1.317, 8.053], [0.616, 10.019, 11.072], [1.49, 3.202, 9.633], [9.77, 7.338, 8.944], [6.063, 2.714, 12.746], [6.117, 9.772, 11.574], [8.574, 0.166, 7.324], [7.445, 8.921, 11.783], [7.752, 3.458, 7.889], [4.541, 10.009, 11.375], [6.905, 2.502, 8.961], [5.134, 2.621, 11.425], [9.065, 1.912, 10.912], [7.122, 0.737, 6.797], [2.515, 6.272, 5.694], [0.587, 4.054, 7.318], [4.424, 1.153, 11.342], [8.728, 2.04, 12.484], [3.583, 5.548, 9.726], [2.121, 0.061, 5.394], [1.067, 1.28, 5.729], [7.061, 6.015, 11.411], [4.037, 5.784, 5.218], [10.129, 0.573, 5.395], [0.572, 5.655, 10.47], [3.575, 5.255, 8.146], [0.416, 9.106, 6.819], [5.492, 5.677, 11.566], [7.108, 8.424, 6.398], [8.017, 4.896, 11.983], [5.492, 5.781, 6.032], [1.964, 9.177, 6.269], [8.151, 8.819, 10.337], [3.771, 9.44, 12.664], [1.657, 3.068, 8.034], [7.347, 8.009, 7.958], [0.578, 4.028, 10.713], [7.479, 6.331, 9.888], [6.373, 9.893, 6.239], [3.88, 3.67, 11.63], [1.142, 10.335, 12.538], [0.519, 7.197, 9.981], [0.985, 2.749, 5.02], [1.237, 5.369, 5.146], [7.812, 1.66, 9.973], [6.233, 7.219, 5.766], [6.572, 4.59, 5.706], [0.334, 4.105, 5.717], [7.097, 7.4, 12.296], [3.838, 2.391, 20.044], [1.985, 8.649, 21.841], [0.222, 3.716, 23.656], [3.734, 7.535, 22.128], [5.48, 6.129, 21.642], [0.159, 2.294, 20.07], [9.385, 3.508, 14.619], [7.238, 0.909, 23.593], [5.707, 10.031, 19.766], [3.73, 3.72, 23.654], [0.228, 0.906, 23.599], [3.728, 2.284, 22.13], [7.412, 2.562, 20.007], [0.234, 7.532, 22.134], [8.586, 4.681, 19.31], [7.226, 3.718, 23.652], [10.185, 8.158, 16.88], [0.095, 5.076, 19.49], [0.598, 7.762, 20.002], [2.386, 2.497, 14.226], [8.976, 4.868, 23.229], [9.235, 3.208, 18.162], [5.481, 6.668, 19.249], [1.972, 0.872, 21.644], [9.018, 1.236, 19.378], [5.359, 8.594, 18.364], [5.516, 3.026, 19.282], [1.976, 4.867, 23.23], [1.818, 6.171, 19.486], [5.478, 3.4, 21.834], [0.823, 3.349, 18.41], [3.726, 6.159, 23.596], [0.224, 2.282, 22.127], [3.74, 8.967, 23.656], [3.232, 4.865, 16.905], [2.565, 4.409, 18.938], [5.479, 4.869, 23.224], [7.234, 8.968, 23.654], [5.484, 8.652, 21.833], [3.612, 8.365, 17.178], [3.641, 7.233, 20.0], [8.977, 6.128, 21.649], [1.679, 9.634, 19.939], [1.613, 10.245, 15.138], [8.987, 10.12, 23.225], [8.987, 8.65, 21.841], [9.308, 10.845, 17.65], [-0.095, 10.222, 19.806], [1.018, 3.692, 12.224], [0.239, 8.965, 23.662], [8.538, 6.034, 17.964], [3.536, 1.222, 18.109], [0.308, 9.968, 16.679], [7.229, 2.284, 22.123], [5.487, 10.117, 23.224], [7.633, 10.203, 19.715], [2.33, 6.7, 17.598], [5.481, 0.875, 21.642], [7.225, 6.161, 23.601], [7.234, 7.535, 22.129], [3.73, 0.909, 23.598], [1.975, 3.396, 21.844], [8.982, 0.875, 21.638], [1.97, 6.124, 21.646], [1.129, 5.844, 14.331], [6.39, 4.86, 19.236], [1.616, 1.578, 17.766], [1.925, 9.322, 17.95], [0.228, 6.157, 23.606], [1.985, 10.118, 23.23], [3.606, 10.304, 19.645], [8.976, 3.402, 21.836], [7.766, 3.616, 13.464], [9.883, 7.781, 14.159], [2.32, 4.425, 13.65], [8.355, 9.57, 12.917], [7.066, 7.529, 20.049], [7.149, 5.056, 14.706], [4.023, 10.451, 16.674], [1.275, 4.28, 16.654], [9.694, 5.788, 15.655], [3.002, 5.953, 12.345], [7.459, 8.258, 15.114], [4.351, 3.138, 17.515], [5.653, 1.122, 18.591], [3.664, 8.102, 15.26], [3.786, 4.94, 14.977], [5.716, 6.728, 14.761], [3.617, 0.524, 14.449], [4.805, 6.332, 17.303], [1.678, 8.022, 13.6], [8.95, 8.351, 18.837], [0.148, 1.605, 13.941]]}, "run_times": ["melt and quench of 2 cells with the learned potential PET-MAD, 64 runs (165 atoms): 2,073 to 5,273 s each on 4 vCPUs (AMD EPYC, Intel Xeon).", "r²SCAN relaxation, 128 runs (165 atoms): 131 to 2,076 s each on 16 vCPUs (AMD EPYC, Intel Xeon).", "HSE06 single point, 4 runs (165 atoms): 405 to 463 s each on 16 vCPUs (AMD EPYC)."]}